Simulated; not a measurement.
{"formula": "Tl6TeO6", "space_group": "R-3", "property": "electric field gradients and quadrupole couplings", "method": {"name": "r²SCAN", "program": "dft", "known_error": "In our tests on 74 crystals, 83 quadrupole couplings of various elements lay typically 10% from the measured ones, and within 25% four times in five, though small ones can be far off."}, "notes": ["The gradients are for atoms at rest. Vzz is the tensor's principal value of largest size. A coupling is the size of eQVzz/h, for the isotope's tabulated quadrupole moment Q (Stone, IAEA, INDC(NDS)-0833, 2021).", "Spin–orbit coupling is left out, which can move the gradients at and beside Tl and Te. In our tests it moved some heavy elements' by next to nothing, and Bi's in Bi₂Se₃ by over half.", "We haven't compared a gradient at Tl with measurement, so the known error doesn't cover it.", "The remaining notes are on the crystal's structure and ground state.", "The gap in r²SCAN is typically 20 to 30% too narrow, by our tests."], "caution": "The crystal's structure or ground state is in some doubt; see the notes after the results.", "values": {"sites": {"Tl": {"Vzz_1e21_V_per_m2": 23.6, "asymmetry": 0.76}, "Te": {"Vzz_1e21_V_per_m2": 0.38, "asymmetry": 0.0}, "O": {"Vzz_1e21_V_per_m2": 9.73, "asymmetry": 0.13, "Vzz_axis": "towards a neighbouring Te", "isotope": "17O", "quadrupole_coupling_size_MHz": 6.02, "highest_NQR_line_MHz": 1.8}}}, "structure": {"cell": {"a": 9.647, "c": 9.426}, "sites": [["Tl", "18f", 0.0507, 0.2364, 0.6707], ["Te", "3a", 0, 0, 0], ["O", "18f", 0.1657, 0.1654, 0.8809]], "relaxed_in": "r²SCAN", "starting_structure": "a calculated one from the Materials Project"}, "ground_state": {"method": "r²SCAN", "program": "dft", "energy_above_hull_meV_per_atom": 0, "magnetic_order": "none"}, "notes_on_the_results": {"notes": ["Among the atoms of O, Vzz lies along 3 different directions.", "By Löwdin's projections, O's p orbital along the axis of Vzz holds 1.49 electrons, and the two across it 1.74 each on average. These counts move charge from anions to cations, so they compare only between sites with like neighbours, and to about 0.03 electron. In our tests such counts followed large changes of a gradient, but not always those of about 10%.", "The remaining notes are on the crystal's structure and ground state.", "The crystal's relaxation moved far from the starting structure."]}, "run_times": {"this_property": ["r²SCAN single point with electric field gradients (13 atoms, 160 k-points): 14 s on 4 vCPUs (AMD EPYC).", "r²SCAN single point (13 atoms, 160 k-points): 17 s on 4 vCPUs (AMD EPYC).", "Together these used 2.1 vCPU-minutes."]}}